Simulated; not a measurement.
{"formula": "Fr2AuAs", "space_group": "Cmcm", "property": "electric field gradients and quadrupole couplings", "method": {"name": "r²SCAN+rVV10", "program": "dft", "known_error": "These runs use's own PAW data, which differ from the ground state's."}, "notes": ["The gradients are for atoms at rest. Vzz is the tensor's principal value of largest size. A coupling is the size of eQVzz/h, for the isotope's tabulated quadrupole moment Q (Stone, IAEA, INDC(NDS)-0833, 2021).", "Spin–orbit coupling is left out, which can move the gradients at and beside Au. In our tests it moved some heavy elements' by next to nothing, and Bi's in Bi₂Se₃ by over half.", "We haven't compared a gradient at Fr with measurement, so the known error doesn't cover it.", "The remaining notes are on the crystal's structure and ground state.", "Nearly all the compounds of Fr from which the hull is built are copies of like elements' compounds, so a missing competing phase is likelier than usual."], "caution": "The crystal's structure or ground state is in some doubt; see the notes after the results.", "structure": {"cell": {"a": 11.302, "b": 7.791, "c": 6.789}, "sites": [["Fr", "8g", 0.171, 0.342, 0.25], ["Au", "4a", 0, 0, 0], ["As", "4c", 0, 0.7648, 0.25]], "relaxed_in": "r²SCAN+rVV10", "starting_structure": "a guess, made by putting other elements into another crystal's structure, with its cell estimated from like compounds, by learned potentials and a fit to DFT's volumes"}, "values": {"sites": {"Fr": {"Vzz_1e21_V_per_m2": -16.6, "asymmetry": 0.41}, "Au": {"Vzz_1e21_V_per_m2": -54.1, "asymmetry": 0.11, "Vzz_axis": "towards a neighbouring As", "isotope": "197Au", "quadrupole_coupling_size_MHz": 716, "highest_NQR_line_MHz": 359}, "As": {"Vzz_1e21_V_per_m2": -9.75, "asymmetry": 0.2, "isotope": "75As", "quadrupole_coupling_size_MHz": 73.3, "highest_NQR_line_MHz": 36.9}}}, "ground_state": {"method": "r²SCAN+rVV10", "program": "dft", "energy_above_hull_meV_per_atom": 0, "magnetic_order": "none"}, "notes_on_the_results": {"notes": ["Among the atoms of Au, Vzz lies along 2 different directions.", "By Löwdin's projections in the DFT code, Au's d orbitals hold 9.75 electrons, and dxy + dx²−y² − (dxz + dyz)/2 − dz² is +0.19, with z along the axis of Vzz. These counts move charge from anions to cations, so they compare only between sites with like neighbours, and to about 0.03 electron. A positive imbalance makes Vzz more positive, but uneven p orbitals, which aren't counted, often outweigh it.", "The gradient at Au is less sure than the known error says. Those of linear gold(I) were 11 to 38% too small, and those of square-planar gold(III) up to 1.9 mm/s off, most of all where the measured one is near zero.", "The remaining notes are on the crystal's structure and ground state.", "At its size, the gap in r²SCAN+rVV10 is typically 20 to 40% too narrow, by our tests, and can be under half the real one."]}, "run_times": {"this_property": ["r²SCAN+rVV10 single point with electric field gradients (8 atoms, 144 k-points): 32 s on 4 vCPUs (Intel Xeon).", "r²SCAN+rVV10 single point (8 atoms, 144 k-points): 72 s on 4 vCPUs (Intel Xeon).", "Together these used 6.9 vCPU-minutes."]}}